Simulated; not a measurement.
{"formula": "RbP2Po", "space_group": "P2_1/m", "property": "orbital make-up of the electronic states", "method": {"name": "r²SCAN+rVV10, with Löwdin's projections of the states", "program": "our DFT code", "known_error": "In our tests on 61 crystals, our DFT code and VASP agreed within 0.05 eV on a centre and 1 point on a share nine times in ten, but another choice of orbitals often changes a share by 10 to 60% of itself, and typically moves a centre by 0.1 eV, or by 0.3 for an early metal's d and 0.7 for a metal's p."}, "notes": ["Our DFT code projects the states on free atoms' orbitals, made orthogonal by Löwdin's method, and our own script averages over energy, so counts and shares are approximate.", "A shell's centre is the mean energy of the middle 80% of its filled states, over all its element's atoms, and its marks are the means around their 10% and 90% points. Its count includes its share of the bonds, so a formally empty shell has one too.", "Energies are from the valence-band top, and states are counted down to −17 eV. A shell may have gaps between its marks, so its centre is a mean and needn't be a level. Weight in a distant band can pull a mark far out, and the centre too.", "The shares of the highest filled and the lowest empty state are means over any states that are degenerate with them. Those within 0.3 eV can differ, since a flatter band nearby can outweigh that state.", "The rest of the states lies in shells that aren't named, such as most elements' outer s, or in no orbital, as between the atoms. Most metals' empty p shells aren't projected on, so their neighbours' counts and shares take in part of that weight.", "These states are calculated without spin–orbit coupling, which would split Po 6p and Rb 4p.", "The remaining notes are on the crystal's structure and ground state.", "Nearly all the compounds of Po from which the hull is built are copies of like elements' compounds, so a missing competing phase is likelier than usual.", "Without spin–orbit coupling, the gap in r²SCAN+rVV10 of a compound of Pb, Bi or Po can be far wider than the real one, as it is in PbTe and Bi₂Te₃.", "With spin–orbit coupling a gap in r²SCAN+rVV10 is usually too narrow, so it needn't be nearer the real one than the gap without."], "values": {"filled_shells": {"Rb 4p": {"electrons_per_atom": 6.0, "centre_eV": -11.12, "lower_mark_eV": -11.4, "upper_mark_eV": -10.9}, "P 3p": {"electrons_per_atom": 3.4, "centre_eV": -4.06, "lower_mark_eV": -10.3, "upper_mark_eV": -1.1}, "Po 6p": {"electrons_per_atom": 4.6, "centre_eV": -1.28, "lower_mark_eV": -4.2, "upper_mark_eV": -0.3}}, "shares_within_0.3_eV_of_the_valence_band_top_percent": {"Po 6p": 76, "P 3p": 17, "the rest": 7}, "shares_within_0.3_eV_of_the_conduction_band_bottom_percent": {"Po 6p": 37, "P 3p": 37, "the rest": 26}, "shares_of_the_highest_filled_state_percent": {"Po 6p": 77, "P 3p": 16, "the rest": 6}, "shares_of_the_lowest_empty_state_percent": {"P 3p": 39, "Po 6p": 32, "the rest": 29}}, "structure": {"cell": {"a": 7.295, "b": 6.642, "c": 10.269, "beta": 89.24}, "sites": [["Rb", "2e", 0.026, 0.25, 0.1056], ["Rb", "2e", 0.2171, 0.25, 0.4786], ["P", "2e", 0.478, 0.25, 0.7884], ["P", "2e", 0.4945, 0.25, 0.1966], ["P", "4f", 0.3942, 0.0032, 0.9227], ["Po", "2e", 0.7026, 0.25, 0.401], ["Po", "2e", 0.8324, 0.25, 0.7488]], "relaxed_in": "r²SCAN+rVV10", "starting_structure": "a guess, made by putting other elements into another crystal's structure, with its cell estimated from like compounds, by learned potentials and a fit to DFT's volumes"}, "ground_state": {"method": "r²SCAN+rVV10", "program": "our DFT code", "energy_above_hull_meV_per_atom": 7, "magnetic_order": "none"}, "notes_on_the_results": {"notes": ["The highest energy at which Rb 4p holds most of the states is −10.76 eV, with no empty range between that and the next filled states."]}, "run_times": {"this_property": ["Our DFT code, r²SCAN+rVV10 single point with density of states (16 atoms, 48 k-points, 432-point k-mesh for the density of states): 82 s on 16 vCPUs (Intel Xeon)."]}}